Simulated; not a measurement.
{"formula": "Mg2ZnTe3", "space_group": "Cc", "property": "dielectric response", "method": {"name": "r²SCAN perturbation theory for the field, and r²SCAN+rVV10 finite displacements for the vibrations, at 0 K", "program": "dft", "known_error": "In our tests against measurements, in r²SCAN, electronic permittivities of main-group and closed-shell compounds were typically 4% too high (65 crystals), and static ones under 20 were 4% off (85, mostly measured at room temperature)."}, "notes": ["The indices and the reflectance, at normal incidence, hold well below the gap and above the vibrations, and the polarisability is by Clausius and Mossotti's relation. A single permittivity is a mean over directions, and the single index and the reflectance follow from the mean electronic permittivity. The principal indices are listed lowest first, and the birefringence is their spread.", "Tensors have x along a and y in the plane of a and b, and a Born tensor is that of the atom at its site's listed position, with a row for each direction of the field. An element's sites are numbered in the structure's order.", "The listed frequencies are harmonic, at Γ and transverse, with each degenerate set given once. Stability away from Γ wasn't calculated.", "The static permittivity is for a cell that keeps its shape, so it leaves out any part from a piezoelectric strain.", "The values leave out spin–orbit coupling.", "The remaining notes are on the crystal's structure and ground state.", "The gap in r²SCAN+rVV10 is typically 20 to 30% too narrow, by our tests.", "With spin–orbit coupling a gap in r²SCAN+rVV10 is usually too narrow, so it needn't be nearer the real one than the gap without."], "structure": {"cell": {"a": 7.737, "b": 13.444, "c": 7.714, "beta": 109.17}, "sites": [["Mg", "4a", 0, 0.0841, 0], ["Mg", "4a", 0.0006, 0.253, 0.5006], ["Zn", "4a", 0.0012, 0.4199, 0.0014], ["Te", "4a", 0.3633, 0.4159, 0.1189], ["Te", "4a", 0.3799, 0.2421, 0.6199], ["Te", "4a", 0.3824, 0.077, 0.1364]], "relaxed_in": "r²SCAN+rVV10", "starting_structure": "a calculated one from the Alexandria database"}, "values": {"static_permittivity": 8.18, "electronic_permittivity": 5.76, "ionic_permittivity": 2.41, "refractive_index": 2.4, "principal_refractive_indices": [2.396, 2.397, 2.408], "birefringence": 0.012, "reflectance_below_the_gap": 0.17, "electronic_polarisability_Å3_per_formula_unit": 27.8, "static_permittivity_tensor": [[8.16, 0, -0.01], [0, 8.16, 0], [-0.01, 0, 8.21]], "electronic_permittivity_tensor": [[5.75, 0, -0.02], [0, 5.75, 0], [-0.02, 0, 5.79]], "born_charges_e": [{"site": "Mg1", "mean": 1.92, "tensor": [[1.89, 0.12, 0.16], [-0.14, 1.97, 0.01], [0.15, 0, 1.89]]}, {"site": "Mg2", "mean": 1.91, "tensor": [[1.94, 0.11, -0.07], [-0.16, 1.92, -0.12], [-0.07, 0.11, 1.88]]}, {"site": "Zn", "mean": 2.03, "tensor": [[2.03, -0.02, -0.06], [-0.02, 1.98, -0.08], [-0.06, 0.1, 2.09]]}, {"site": "Te1", "mean": -1.95, "tensor": [[-2.04, 0.05, -0.09], [0.02, -1.94, -0.02], [-0.11, 0.01, -1.89]]}, {"site": "Te2", "mean": -1.96, "tensor": [[-1.94, 0.1, 0.06], [0.07, -2.05, -0.09], [0.06, -0.01, -1.89]]}, {"site": "Te3", "mean": -1.95, "tensor": [[-1.88, 0.04, 0.01], [0.05, -1.89, -0.04], [0.04, 0.01, -2.07]]}], "infrared_active_frequencies_cm-1": [40, 40, 53, 59, 62, 75, 76, 80, 80, 114, 115, 122, 124, 127, 166, 166, 167, 168, 171, 172, 241, 242, 243, 243, 246, 248, 249, 249, 256, 259, 262, 270], "permittivity_that_each_adds": [0.0, 0.0, 0.0, 0.02, 0.0, 0.02, 0.01, 0.0, 0.01, 0.0, 0.0, 0.0, 0.0, 0.0, 0.17, 0.0, 0.14, 0.22, 0.22, 0.04, 0.4, 0.03, 0.03, 0.03, 0.1, 0.31, 0.21, 0.02, 0.18, 0.13, 0.11, 0.01], "other_optical_frequencies_cm-1": [53], "highest_polar_longitudinal_frequency_cm-1": 286}, "ground_state": {"method": "r²SCAN+rVV10", "program": "dft", "energy_above_hull_meV_per_atom": 14, "magnetic_order": "none"}, "notes_on_the_results": {"notes": ["Of the 2.41 that the ions add to the mean permittivity, 0.40 comes from the vibration at 241 cm⁻¹ (kinetic energy 83% Mg and 16% Te), 0.31 from that at 248 cm⁻¹ (88% Mg and 11% Te) and 0.22 from that at 171 cm⁻¹ (60% Zn and 40% Te). The lowest vibration that adds 0.1 or more is at 166 cm⁻¹ (63% Zn and 37% Te), and adds 0.17. The polar vibrations' mean frequency, weighted by what each adds and taken over inverse squares, is 210 cm⁻¹. That leaves out those under 166 cm⁻¹, which together add only 0.07.", "The lowest optical vibration's kinetic energy is 75% Te and 16% Zn, and the highest one's 95% Mg."]}, "run_times": {"this_property": ["r²SCAN+rVV10 finite-difference Γ-point phonons with their ground state (12 atoms, 36 k-points): 2.6 min on 16 vCPUs (AMD EPYC).", "r²SCAN DFPT permittivity and Born charges with their ground state (12 atoms, 36 k-points, 36-point k-mesh for the density and further k-points of its own for the field's response): 7.0 min on 4 vCPUs (Intel Xeon Platinum 8259CL).", "Together these used 71 vCPU-minutes."]}}